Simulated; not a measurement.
{"formula": "Cs3Rb2(O2)4", "space_group": "C2/m", "property": "band gap", "method": {"name": "HSE06, without phonons or spin–orbit coupling", "program": "dft", "known_error": "In our tests HSE06 and r²SCAN disagreed on which magnets are half-metals, as on Co₂MnSi and Co₂FeSi, and we have no test of one spin's gap against measurement."}, "notes": ["HSE06 exaggerates a metal's splitting of the spins, and can make a half-metal of one that really has no such gap, or no moments.", "The calculation keeps the crystal's symmetry, so it could miss a gap that needs orbitals or charges to order, or atoms to pair.", "The remaining notes are on the crystal's structure and ground state.", "r²SCAN+rVV10 can give a metal moments that are too large, or that the real one lacks, and can choose the wrong order."], "caution": "The crystal's structure or ground state is in some doubt; see the notes after the results.", "structure": {"cell": {"a": 10.908, "b": 9.541, "c": 7.984, "beta": 132.65}, "sites": [["Cs", "2a", 0, 0, 0], ["Cs", "4h", 0, 0.2696, 0.5], ["Rb", "4i", 0.3322, 0, 0.9573], ["O", "4i", 0.1626, 0, 0.495], ["O", "4i", 0.3161, 0, 0.5727], ["O", "8j", 0.1927, 0.2166, 0.0001]], "relaxed_in": "r²SCAN+rVV10", "starting_structure": "a calculated one from the Alexandria database"}, "values": {"band_gap_eV": 0.0, "gap_of_one_spin_eV": 4.75, "sizes_of_the_largest_moments_within_atomic_spheres_μB": {"O": 0.32}}, "ground_state": {"method": "r²SCAN+rVV10", "program": "dft", "energy_above_hull_meV_per_atom": 45, "band_gap_eV": 0.0, "magnetic_order": "ferromagnetic", "kind_of_order_is_decided_in_this_method": false}, "notes_on_the_results": {"notes": ["It is a half-metal in HSE06: the majority spin has a gap of 4.75 eV, with the Fermi level about 1.4 eV above the gap's lower edge.", "In r²SCAN+rVV10 it is a half-metal too.", "The remaining notes are on the crystal's structure and ground state.", "The magnetic order is undecided, since the lowest states are too close to rank with confidence.", "The crystal's O₂ or O₃ groups have unpaired electrons, which r²SCAN+rVV10 spreads into a band. The superoxides of K, Rb and Cs are really insulators (Kováčik et al., 2012, arXiv:1206.1423), and this crystal may well be one too."]}, "run_times": {"this_property": ["HSE06 single point with band energies (13 atoms, 60 k-points, bands at 12 k-points, spin-polarised): 34 s on 16 vCPUs (AMD EPYC)."]}}